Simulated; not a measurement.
{"formula": "C17H14AgClN2O5", "space_group": "P2_1/m", "property": "relaxed structure and formation energy", "method": {"name": "r²SCAN+rVV10", "program": "dft", "known_error": "On molecular and organic crystals with hydrogen in our tests, none with a Hubbard U, it put 14 formation energies 0.1 eV per atom below their measured enthalpies, and made volumes 5% too small, on average. Its competing phases and elements may have used any of our builds. Put on one zero, their energies agreed within 0.13 meV per atom in nine of ten, but about one magnetic run in fifty ended in another state."}, "notes": ["The hull is built from a list of measured and predicted phases of these elements, in the same method. Most of those were relaxed by a learned potential and then loosely by DFT, which in a few left the potential's cell as it was.", "In our tests the cohesive energies of 22 transition metals missed by 0.4 eV per atom on average, and a compound carries its elements' errors in proportion.", "The formation energy leaves out zero-point energy, which matters with so much hydrogen.", "An organic compound can lie far above the hull and still keep, since its bonds change only over high barriers.", "The groups are judged by their atoms' distances, and leave out bonds to metals.", "A label such as C1 counts that element's sites, in the structure's order.", "The formation energy is relative to fcc Ag, graphite, O₂ molecules, N₂ molecules, H₂ molecules and Cl₂ molecules.", "Our list of phases has no other structure of this formula, so none was compared.", "r²SCAN+rVV10 puts Cu's and Ag's filled d levels too high, so such a compound's gap is typically 0.6 to 1.1 eV too narrow, and can close."], "structure": {"cell": {"a": 5.227, "b": 15.278, "c": 10.776, "beta": 101.7}, "sites": [["Ag", "2a", 0, 0, 0], ["C", "2e", 0.0096, 0.25, 0.6566], ["C", "2e", 0.8206, 0.25, 0.5313], ["C", "2e", 0.926, 0.25, 0.4117], ["C", "4f", 0.0788, 0.0014, 0.458], ["C", "4f", 0.2224, 0.0043, 0.382], ["C", "4f", 0.3465, 0.0709, 0.8282], ["C", "4f", 0.3801, 0.5795, 0.8455], ["C", "4f", 0.3874, 0.0048, 0.2939], ["C", "4f", 0.4513, 0.0828, 0.2382], ["C", "4f", 0.4917, 0.5736, 0.2583], ["O", "2e", 0.0155, 0.25, 0.1428], ["O", "2e", 0.309, 0.25, 0.0014], ["O", "2e", 0.5854, 0.25, 0.528], ["O", "4f", 0.0917, 0.6726, 0.0516], ["N", "4f", 0.2783, 0.5041, 0.8779], ["H", "2e", 0.1383, 0.25, 0.4287], ["H", "2e", 0.2129, 0.25, 0.6471], ["H", "4f", 0.0301, 0.6931, 0.289], ["H", "4f", 0.1497, 0.6928, 0.6448], ["H", "4f", 0.2691, 0.1304, 0.8603], ["H", "4f", 0.3251, 0.6385, 0.8889], ["H", "4f", 0.371, 0.1449, 0.2602], ["H", "4f", 0.4473, 0.6356, 0.2979], ["Cl", "2e", 0.0364, 0.25, 0.0109]], "relaxed_in": "r²SCAN+rVV10", "before_relaxation": {"source": "a measured one from the Crystallography Open Database", "space_group": "P2_1/m", "cell": {"a": 5.296, "b": 15.876, "c": 10.889, "beta": 100.47}, "sites": [["Ag", "2a", 0, 0, 0], ["C", "2e", 0.0091, 0.25, 0.6494], ["C", "2e", 0.8227, 0.25, 0.531], ["C", "2e", 0.918, 0.25, 0.4146], ["C", "4f", 0.0806, 0.0008, 0.4569], ["C", "4f", 0.2191, 0.002, 0.3814], ["C", "4f", 0.3548, 0.0693, 0.8315], ["C", "4f", 0.368, 0.5743, 0.8383], ["C", "4f", 0.3875, 0.0025, 0.2929], ["C", "4f", 0.4642, 0.077, 0.2444], ["C", "4f", 0.4787, 0.5721, 0.2517], ["O", "2e", 0.0375, 0.25, 0.1512], ["O", "2e", 0.3244, 0.25, 0.0091], ["O", "2e", 0.5981, 0.25, 0.527], ["O", "4f", 0.0624, 0.6766, 0.0351], ["N", "4f", 0.2743, 0.5023, 0.8752], ["H", "2e", 0.0979, 0.25, 0.4323], ["H", "2e", 0.1745, 0.25, 0.6236], ["H", "4f", 0.0138, 0.7011, 0.3086], ["H", "4f", 0.1468, 0.7016, 0.6321], ["H", "4f", 0.2939, 0.121, 0.8591], ["H", "4f", 0.3165, 0.6258, 0.8706], ["H", "4f", 0.4015, 0.1295, 0.2681], ["H", "4f", 0.4267, 0.6247, 0.2806], ["Cl", "2e", 0.0617, 0.25, 0.0227]]}}, "values": {"formation_energy_eV_per_atom": 0.02, "energy_above_hull_meV_per_atom": 538, "cohesive_energy_eV_per_atom": 4.78, "band_gap_eV": 1.59, "gap_is_direct": true, "least_direct_gap_eV": 1.59, "density_g_per_cm3": 1.85, "volume_Å3_per_atom": 10.53, "magnetic_order": "none", "covalent_groups_of_non_metals_per_formula_unit": {"C3H6O": 1, "C14H8N2": 1, "ClO4": 1}, "dimensions_of_bonding": 1, "is_polar": false, "nearest_neighbours_Å": {"C–H": 1.08, "C–C": 1.22, "C–O": 1.22, "C–N": 1.34, "O–Cl": 1.45, "Ag–N": 2.15}, "neighbours": {"Ag": "2 N at 2.15 Å (180° apart) and 2 O at 2.72 Å [AgN₂O₂, flat, with angles of 89, 91 and 180°]", "C1 and C3": "3 H at 1.09 Å and 1 C at 1.50 Å", "C2": "1 O at 1.22 Å and 2 C at 1.50 Å", "C4": "2 C at 1.22 and 1.34 Å (180° apart)", "C5": "2 C at 1.22 and 1.41 Å (178° apart)", "C6 and C7": "1 H at 1.08 Å, 1 N at 1.34 Å and 1 C at 1.38 Å (N–C–C 123°)", "C8": "3 C (2 at 1.40 and 1 at 1.41 Å)", "C9 and C10": "1 H at 1.08 Å and 2 C at 1.38 to 1.40 Å (C–C–C 119°)", "O1 and O2": "1 Cl at 1.45 Å", "O3": "1 C at 1.22 Å", "O4": "1 Cl at 1.46 Å and 1 Ag at 2.72 Å (Cl–O–Ag 130°)", "N": "2 C at 1.34 Å (118° apart) and 1 Ag at 2.15 Å", "H1, H2, H3, H4, H5, H6, H7 and H8": "1 C at 1.08 to 1.09 Å", "Cl": "4 O (2 at 1.45 and 2 at 1.46 Å)"}, "shortest_distances_of_other_pairs_Å": {"Ag–C": 3.04}, "lowest_mixture_of_other_formulas": [{"formula": "C", "share_of_atoms": 0.406}, {"formula": "(NH4)4(CO3)(HCO3)2·H2O", "space_group": "Fmm2", "share_of_atoms": 0.231, "formation_energy_eV_per_atom": -0.915, "structure_is_from": "the Materials Project"}, {"formula": "H2O", "space_group": "R-3", "share_of_atoms": 0.188, "formation_energy_eV_per_atom": -1.067, "structure_is_from": "the Materials Project"}, {"formula": "NH4Cl", "space_group": "P-43m", "share_of_atoms": 0.15, "formation_energy_eV_per_atom": -0.706, "structure_is_from": "the Materials Project"}, {"formula": "Ag", "share_of_atoms": 0.025}], "energy_above_that_mixture_meV_per_atom": 538}, "measured": ["Measured at 296 K: a = 5.296 Å, b = 15.876 Å, c = 10.889 Å and β = 100.47° (Maekawa et al., Journal of the Chemical Society, Dalton Transactions, 2000; COD 7009986). The relaxed volume is 6.4% smaller. In the measured cell, the relaxed fractional coordinates put every atom but H within 0.23 Å of its measured place, and every H within 0.30 Å. A measured place of H is often rough, above all where it was found with X-rays, which hardly see H and put it too near the atom that it is bonded to. One C atom's nearest O in the measured crystal lies at 1.18 Å, and in the relaxed one those two lie 1.22 Å apart. One C atom's 2 nearest C in the measured crystal lie at a mean of 1.46 Å, and in the relaxed one the same atoms lie at a mean of 1.50 Å. Either the calculation or the measurement may be at fault, since published coordinates are often much less sure than the cell."], "notes_on_the_results": {"notes": ["DFT reaches this structure both by itself and after a learned potential has taken the relaxation's first steps. No distortion of lower symmetry was looked for, except any that an order of spins or orbitals brings, so the crystal may be unstable against one.", "Its volume ends 6% smaller than in the measured structure from which it began. The calculation leaves out thermal and zero-point expansion.", "Through its 2 O and 2 N, Ag shares corners with 2 Cl. Through its 4 O, Cl shares corners with 2 Ag. That count leaves out C.", "The strongest bonds, judged by their lengths, form chains and separate C₃H₆O and ClO₄ groups, and the shortest contact between those is H–H at 2.22 Å. Between atoms other than H it is Ag–O at 2.72 Å.", "No moments survive from a start with parallel spins.", "The band gap is direct, at the zone-boundary point k = (0.5, 0, 0). Here k is in the reciprocal axes of the conventional cell."]}, "run_times": {"relaxation_and_ground_state": ["The learned potential PET-MAD, first guess at the structure, which DFT may not use (80 atoms): 1.8 min on 4 vCPUs (AMD EPYC).", "r²SCAN+rVV10 single point, 2 runs (80 atoms, 12 k-points, spin-polarised): 18 to 20 s each on 16 vCPUs (AMD EPYC).", "r²SCAN+rVV10 relaxation, 5 runs (80 atoms): from 9 s (8 k-points, 3 steps) to 82 s (12 k-points, 18 steps) on 16 vCPUs (AMD EPYC), summing to 2.9 min.", "r²SCAN+rVV10 single point with band energies, 2 runs (80 atoms, 20 k-points): 21 s (bands at 29 k-points) and 21 s (bands at 11 k-points) on 16 vCPUs (AMD EPYC).", "Together these used 75 vCPU-minutes."]}}